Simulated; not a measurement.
{"formula": "TaMnFeSi", "space_group": "F-43m", "property": "relaxed structure and formation energy", "method": {"name": "r²SCAN", "program": "dft", "known_error": "On alloys and other crystals with few anions or none in our tests, it missed measured formation enthalpies by 0.05 eV per atom and volumes by 1.5% on average. Its competing phases and elements may have used any of our builds. Put on one zero, their energies agreed within 0.13 meV per atom in nine of ten, but about one magnetic run in fifty ended in another state."}, "notes": ["A learned potential took the relaxation's first steps, and DFT finished it. No distortion of lower symmetry was looked for, except any that an order of spins or orbitals brings, so the crystal may be unstable against one.", "The values with spin–orbit coupling rest on a further run, with no atom moved. All the others leave it out.", "The hull is built from a list of measured and predicted phases of these elements, in the same method. Most of those were relaxed by a learned potential and then loosely by DFT, which in a few left the potential's cell as it was.", "In our tests the cohesive energies of 22 transition metals missed by 0.4 eV per atom on average, and a compound carries its elements' errors in proportion.", "Our list of phases has no other structure of this formula, so none was compared.", "r²SCAN puts the magnetic metals Cr, Fe and Co too low in energy beside many of their compounds, so one that has been made can seem unstable, most of all where that element is among its competing phases. In our tests, the formation energies of CoSb, Co₂P, Zr₂Co, HfCo₂, FeGe, FeSi and Cr₃Si lay about 0.1 to 0.2 eV per atom above measured ones, but those of Pt's alloys with Cr or Fe (CrPt₃, FePt, FePt₃ and Fe₃Pt) lay about as far below.", "In an intermetallic compound, boride, carbide or silicide of a transition metal, the gap in r²SCAN can be too wide as well as too narrow."], "caution": "Some of these results are doubtful; see the notes after them.", "structure": {"cell": {"a": 5.794}, "sites": [["Ta", "4a", 0, 0, 0], ["Mn", "4c", 0.25, 0.25, 0.25], ["Fe", "4d", 0.75, 0.75, 0.75], ["Si", "4b", 0.5, 0.5, 0.5]], "relaxed_in": "r²SCAN", "before_relaxation": {"source": "a calculated one from the Open Quantum Materials Database", "space_group": "F-43m", "cell": {"a": 5.828}, "sites": [["Ta", "4a", 0, 0, 0], ["Mn", "4c", 0.25, 0.25, 0.25], ["Fe", "4d", 0.75, 0.75, 0.75], ["Si", "4b", 0.5, 0.5, 0.5]]}}, "values": {"formation_energy_eV_per_atom": -0.309, "energy_above_hull_meV_per_atom": 126, "cohesive_energy_eV_per_atom": 5.44, "band_gap_eV": 0.52, "gap_is_direct": false, "least_direct_gap_eV": 0.71, "density_g_per_cm3": 10.92, "volume_Å3_per_atom": 12.15, "magnetic_order": "none", "formation_energy_with_spin_orbit_eV_per_atom": -0.312, "band_gap_with_spin_orbit_eV": 0.49, "least_direct_gap_with_spin_orbit_eV": 0.69, "dimensions_of_bonding": 3, "is_polar": false, "nearest_neighbours_Å": {"Mn–Si": 2.51, "Ta–Fe": 2.51, "Ta–Mn": 2.51}, "neighbours": {"Ta": "4 Mn at 2.51 Å, 4 Fe at 2.51 Å and 6 Si at 2.90 Å", "Mn": "4 Si at 2.51 Å, 4 Ta at 2.51 Å and 6 Fe at 2.90 Å", "Fe": "4 Ta at 2.51 Å, 4 Si at 2.51 Å and 6 Mn at 2.90 Å", "Si": "4 Mn at 2.51 Å, 4 Fe at 2.51 Å and 6 Ta at 2.90 Å"}, "lowest_mixture_of_other_formulas": [{"formula": "TaMnSi", "space_group": "Pnma", "share_of_atoms": 0.75, "formation_energy_eV_per_atom": -0.581, "structure_is_by_analogy": true}, {"formula": "Fe", "share_of_atoms": 0.25}], "energy_above_that_mixture_meV_per_atom": 126}, "notes_on_the_results": {"notes": ["With a gap as narrow as this crystal's, r²SCAN can put the wrong valley lowest, as it does in Ge.", "The formation energy is relative to bcc Ta, antiferromagnetic δ-Mn (lower in r²SCAN than its usual form), ferromagnetic bcc Fe and diamond Si.", "No moments survive from a start with parallel spins.", "The band gap is indirect, from Γ to X. The least direct gap lies at X."]}, "run_times": {"relaxation_and_ground_state": ["The learned potential PET-OMat, first guess at the structure, which DFT may not use (4 atoms): 7 s on 4 vCPUs (AMD EPYC).", "r²SCAN single point, 4 runs (4 atoms): from 4 s (6×6×6 k-mesh) to 6 s (6×6×6 k-mesh, spin-polarised) on 4 vCPUs (AMD EPYC), summing to 20 s.", "r²SCAN relaxation (4 atoms, 7×7×7 k-mesh, 4 steps): 6 s on 4 vCPUs (AMD EPYC).", "r²SCAN single point with band energies, 3 runs (4 atoms, 432 k-points): from 4 s (bands at 6 k-points) to 8 s (bands at 97 k-points) on 4 vCPUs (AMD EPYC), summing to 17 s.", "r²SCAN+SOC single point with band energies (4 atoms, 6×6×6 k-mesh, bands at 8 k-points): 6 s on 4 vCPUs (AMD EPYC).", "Together these used 3.7 vCPU-minutes."]}}